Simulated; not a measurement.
{"formula": "BaTi2O5", "space_group": "Pnma", "property": "point defect", "of": {"defect": "Fe on Ti's site", "site": ["Ti", "4c", 0.2662, 0.25, 0.8974]}, "method": {"name": "HSE06 supercell at one k-point, with the atoms held where r²SCAN left them after a search in PBEsol, and corrected for its size", "program": "VASP 6.6.1, with our DFT code for the band gap and the permittivities, and pydefect 0.10.1 for the correction", "known_error": "Twelve levels of V to Ni in five semiconductors, none an oxide or halide, lay 0.2 eV too near the valence band on average and up to 0.75."}, "notes": ["Only the nearest neighbours are listed, so longer bonds may be left out.", "In such a compound of Ti, HSE06's gap may be too wide as well as too narrow, and the levels' depths err with it.", "The remaining notes are on the crystal's structure and ground state.", "In a wide-gap oxide of Ti, V, Nb, Ta, Mo or W, the gap in r²SCAN is typically 0 to 15% below the measured edge of absorption, by our tests."], "caution": "Some of these results are doubtful; see the notes after them.", "structure": {"cell": {"a": 10.304, "b": 3.919, "c": 10.913}, "sites": [["Ba", "4c", 0.05, 0.25, 0.177], ["Ti", "4c", 0.1468, 0.25, 0.5923], ["Ti", "4c", 0.2662, 0.25, 0.8974], ["O", "4c", 0.0996, 0.25, 0.9246], ["O", "4c", 0.1992, 0.25, 0.417], ["O", "4c", 0.2654, 0.25, 0.7201], ["O", "4c", 0.3258, 0.25, 0.0694], ["O", "4c", 0.4893, 0.25, 0.8508]], "relaxed_in": "r²SCAN", "starting_structure": "a calculated one from the Materials Project"}, "values": {"host_band_gap_eV": 4.54, "stable_charges": null, "transition_levels": [{"charges": "+3/+1", "above_valence_band_eV": null, "below_conduction_band_eV": null}, {"charges": "+1/0", "above_valence_band_eV": 0.91, "below_conduction_band_eV": 3.63}, {"charges": "0/-1", "above_valence_band_eV": 1.67, "below_conduction_band_eV": 2.86}, {"charges": "-1/-2", "above_valence_band_eV": 4.2, "below_conduction_band_eV": 0.33}]}, "ground_state": {"method": "r²SCAN", "program": "our DFT code", "energy_above_hull_meV_per_atom": 1, "magnetic_order": "none"}, "notes_on_the_results": {"notes": ["Charges from +4 to −4 were calculated, in a supercell of 96 atoms whose images lie 10.3 Å apart. There, at one mean-value k-point, away from Γ, VASP relaxed 44 defect structures with PBEsol, and then, with r²SCAN, the best at each charge that the defect held. A relaxation stops, often at its first step in the second functional, once it is predicted to gain under 4 meV more in the first or 8 meV in the second, and that gain is counted. One that runs out of steps may have up to 50 meV left. The size correction (after Kumagai and Oba) uses a static permittivity of 15 to 25 by axis. Of two sites it is on the one that is lowest at a charge of −2, by 0.34 eV in PBEsol. Its other charges were started only there, and on another site its levels may differ.", "VASP then ran HSE06 on seven of the defect's structures and on the perfect cell, with the atoms held. Those are the states that were stable in r²SCAN or might become so, and the hybrid hasn't tested any other charge. The valence-band top is the perfect cell's highest level, moved by r²SCAN's step from its k-point to the true top, and the gap of 4.5 eV is HSE06's by our DFT code.", "The study in r²SCAN has these doubts. The closed shell at a charge of +2 came out unstable beside a stable open one, from whose structure it wasn't started. So a lower form or spin of it may have been missed, and its energy and levels aren't settled. The hybrid ran only on its structures, so a level beside a charge of +2 isn't settled here either.", "As the Fermi level rises through the gap, the defect's charge seems to go from +3 to +1, then 0, then −1, then −2. (+3/+1) isn't settled, and came out 0.12 eV above the valence-band top and 4.41 eV below the conduction-band bottom. It takes more than one electron at once (negative U), and there the charge +2 lies 2.27 eV higher. (+1/0) lies 0.91 eV above the valence-band top and 3.63 eV below the conduction-band bottom. (0/−1) lies 1.67 eV above the valence-band top and 2.86 eV below the conduction-band bottom. (−1/−2) lies 4.20 eV above the valence-band top and 0.33 eV below the conduction-band bottom.", "Counting from the valence-band top, the study from r²SCAN's energies, in the same gap, has (+3/+1) at 0.08 eV; (+1/0) at 1.58 eV; (0/−1) at 2.24 eV; (−1/−2) at 4.05 eV. Not all of that study's levels are settled.", "At a charge of −2, with four unpaired electrons and 90% of the atoms' spin on one Fe, it has 5 O at 1.85 to 2.12 Å, where Ti had 5 O at 1.74 to 2.00 Å. At a charge of −1, with five unpaired electrons and 86% of the atoms' spin on one Fe, it has 5 O at 1.81 to 2.07 Å, where Ti had 5 O at 1.74 to 2.00 Å. At a charge of 0, with four unpaired electrons and 89% of the atoms' spin on one Fe, it has 6 O at 1.72 to 2.08 Å, where Ti had 5 O at 1.74 to 2.00 Å. At a charge of +1, with three unpaired electrons and 85% of the atoms' spin on one Fe, it has 6 O at 1.70 to 2.03 Å, where Ti had 5 O at 1.74 to 2.00 Å. At a charge of +3, with one unpaired electron and 64% of the atoms' spin on one Fe, it has 6 O at 1.73 to 1.94 Å, where Ti had 5 O at 1.74 to 2.00 Å, and lies 0.5 Å off the site, and one O atom has moved 0.9 Å off its site.", "At a charge of −2, HSE06 leaves a force of 1.5 eV/Å, net of any in the perfect cell, on an atom, so that state might gain up to some tenths of an eV by relaxing.", "Where Fe has a partly filled d or f shell, its levels are less sure, since its structures and spins are r²SCAN's, and a hybrid too can misplace such a shell. That near the valence-band top, and at so high a charge, (+3/+1) may not lie in the gap at all, given the error of the correction for the cell's size."]}, "run_times": {"this_property": ["Our DFT code, r²SCAN single point (32 atoms, 24 k-points): 22 s on 4 vCPUs (AMD EPYC).", "Our DFT code, HSE06 single point with band energies (32 atoms, 12 k-points, bands at 1 k-point): 1.8 min on 16 vCPUs (AMD EPYC).", "Our DFT code, r²SCAN single point with band energies (32 atoms, 48 k-points, bands at 4 k-points): 11 s on 16 vCPUs (AMD EPYC).", "Our DFT code, r²SCAN DFPT Γ-point phonons, permittivity and Born charges with their ground state (32 atoms, 24 k-points, further k-points of its own for the field's response): 1.7 min on 16 vCPUs (AMD EPYC).", "pydefect, finite-size charge corrections, 51 runs: 2 to 4 s each on 4 vCPUs, summing to 2.1 min.", "Its runs, timed or not, include those on the perfect crystal, and the semilocal search for the defect's structures."]}}